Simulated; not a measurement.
{"formula": "ZnB4O7", "space_group": "Cmcm", "property": "band gap under pressure", "method": {"name": "r²SCAN, from cells of slightly less and more volume with the shape and atoms relaxed, at 0 K", "program": "dft", "known_error": "In our tests of r²SCAN on nine mostly stiff crystals without moments, the gap's dE/d ln V was on average 1.0 eV from the measured one and its dE/dP 7 meV per GPa, though a soft crystal's error per GPa can be many times that."}, "notes": ["The remaining notes are on the crystal's structure and ground state.", "A real form can lie above another if it is made at high pressure or temperature. DFT can also misrank two forms, as r²SCAN puts rutile above anatase, and hcp Co above bcc.", "The gap in r²SCAN is typically 20 to 30% too narrow, by our tests."], "values": {"gap_slope_with_pressure_meV_per_GPa": 42.8, "gap_slope_with_log_volume_eV": -10.1, "least_direct_gap_slope_with_log_volume_eV": -10.5, "hydrostatic_bulk_modulus_GPa": 237}, "structure": {"cell": {"a": 10.813, "b": 6.482, "c": 5.163}, "sites": [["Zn", "4c", 0, 0.2336, 0.25], ["B", "8e", 0.2976, 0, 0], ["B", "8g", 0.1174, 0.8079, 0.25], ["O", "4c", 0, 0.9218, 0.25], ["O", "8g", 0.2203, 0.9759, 0.25], ["O", "16h", 0.1279, 0.317, 0.5219]], "relaxed_in": "r²SCAN", "starting_structure": "a calculated one from the Materials Project"}, "ground_state": {"method": "r²SCAN", "program": "dft", "energy_above_hull_meV_per_atom": 22, "band_gap_eV": 6.36, "magnetic_order": "none"}, "notes_on_the_results": {"notes": ["With 2% less and more volume (steps of 0.02 in ln V), and the shape and atoms relaxed, the pressure changes by +4.93 and −4.53 GPa, which is a bulk modulus of 237 GPa. Each 1% of volume changes a by 0.27%, b by 0.40% and c by 0.33%.", "The r²SCAN gap changes by +197 meV when squeezed and by −208 meV when stretched, so dE/d ln V is −10.12 eV and dE/dP is 42.8 meV per GPa.", "The least direct gap changes by +203 meV when squeezed and by −215 meV when stretched, so its dE/d ln V is −10.46 eV and its dE/dP is 44.2 meV per GPa.", "The remaining notes are on the crystal's structure and ground state.", "The crystal lies 22 meV per atom above another structure of this formula, one from the Materials Project in space group Pbca."]}, "run_times": {"this_property": ["r²SCAN relaxation in a fixed cell, 6 runs (24 atoms, 216 k-points): from 11 s (3 steps) to 84 s (7 steps) on 16 vCPUs (AMD EPYC), summing to 2.8 min.", "r²SCAN single point with band energies (24 atoms, 75 k-points, bands at 38 k-points): 14 s on 4 vCPUs (AMD EPYC).", "r²SCAN single point with band energies, 2 runs (24 atoms, 75 k-points, bands at 38 k-points): 6 s each on 16 vCPUs (Intel Xeon).", "Together these used 49 vCPU-minutes."]}}